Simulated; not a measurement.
{"formula": "NbZnGa", "space_group": "Amm2", "property": "electric field gradients and quadrupole couplings", "method": {"name": "r²SCAN", "program": "dft", "known_error": "In our tests on 74 crystals, 83 quadrupole couplings of various elements lay typically 10% from the measured ones, and within 25% four times in five, though small ones can be far off."}, "notes": ["The gradients are for atoms at rest. Vzz is the tensor's principal value of largest size. A coupling is the size of eQVzz/h, for the isotope's tabulated quadrupole moment Q (Stone, IAEA, INDC(NDS)-0833, 2021). A site's number counts its element's sites in the structure's order."], "caution": "Some of these results are doubtful; see the notes after them.", "structure": {"cell": {"a": 8.325, "b": 5.025, "c": 8.61}, "sites": [["Nb", "4c", 0.1888, 0, 0], ["Nb", "4c", 0.3164, 0, 0.3297], ["Zn", "2a", 0, 0, 0.493], ["Zn", "2b", 0.5, 0, 0.8315], ["Zn", "4d", 0, 0.2392, 0.2526], ["Ga", "4c", 0.2418, 0, 0.668], ["Ga", "4e", 0.5, 0.2426, 0.075]], "relaxed_in": "r²SCAN", "starting_structure": "a guess, made by putting other elements into another crystal's structure, and relaxing or resizing it with learned potentials"}, "values": {"sites": {"Nb1": {"Vzz_1e21_V_per_m2": -1.36, "asymmetry": 0.63, "isotope": "93Nb", "quadrupole_coupling_size_MHz": 10.6, "highest_NQR_line_MHz": 1.7}, "Nb2": {"Vzz_1e21_V_per_m2": -2.02, "asymmetry": 0.13, "isotope": "93Nb", "quadrupole_coupling_size_MHz": 15.6, "highest_NQR_line_MHz": 2.6}, "Zn1": {"Vzz_1e21_V_per_m2": -1.72, "asymmetry": 0.77, "isotope": "67Zn", "quadrupole_coupling_size_MHz": 5.06, "highest_NQR_line_MHz": 1.39}, "Zn2": {"Vzz_1e21_V_per_m2": 1.81, "asymmetry": 0.12, "isotope": "67Zn", "quadrupole_coupling_size_MHz": 5.33, "highest_NQR_line_MHz": 1.6}, "Zn3": {"Vzz_1e21_V_per_m2": -1.77, "asymmetry": 0.41, "isotope": "67Zn", "quadrupole_coupling_size_MHz": 5.22, "highest_NQR_line_MHz": 1.52}, "Ga1": {"Vzz_1e21_V_per_m2": 5.54, "asymmetry": 0.19, "Vzz_axis": "at 34° to its shortest bond (to Zn)", "isotope": "69Ga", "quadrupole_coupling_size_MHz": 22.9, "highest_NQR_line_MHz": 11.5}, "Ga2": {"Vzz_1e21_V_per_m2": 2.48, "asymmetry": 0.87, "Vzz_axis": "at 45° to its shortest bond (to Zn)", "isotope": "69Ga", "quadrupole_coupling_size_MHz": 10.2, "highest_NQR_line_MHz": 5.72}}}, "ground_state": {"method": "r²SCAN", "program": "dft", "energy_above_hull_meV_per_atom": 15, "magnetic_order": "none"}, "notes_on_the_results": {"notes": ["By Löwdin's projections, Ga1's p orbital along the axis of Vzz holds 0.91 electrons, and the two across it 0.98 each on average; Ga2's p orbital along the axis of Vzz holds 0.79 electrons, and the two across it 0.90 each on average. These counts move charge from anions to cations, so they compare only between sites with like neighbours, and to about 0.03 electron. In our tests an imbalance of under 0.2 electron followed the gradient poorly.", "At Nb1, Nb2, Zn1, Zn2 and Zn3, a coarser mesh of k-points may change the gradient by up to a quarter, or by 0.04 × 10²¹ V/m² where it is small.", "Where the asymmetry is near 1, Vzz's sign and axis say little."]}, "run_times": {"this_property": ["r²SCAN single point with electric field gradients (12 atoms, 1,024 k-points): 32 s on 16 vCPUs (AMD EPYC).", "r²SCAN single point with electric field gradients (12 atoms, 500 k-points): 64 s on 4 vCPUs (Intel Xeon).", "r²SCAN single point (12 atoms, 500 k-points): 71 s on 4 vCPUs (Intel Xeon).", "Together these used 18 vCPU-minutes."]}}